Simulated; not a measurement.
{"formula": "Ba3SbBO3", "space_group": "P6_3/mmc", "property": "vacancy", "of": {"defect": "Ba vacancy", "site": ["Ba", "4f", "1/3", "2/3", 0.6094], "charge": 0}, "method": {"name": "r²SCAN+rVV10 supercell, relaxed in a fixed cell", "program": "dft", "known_error": "In 25 pure metals the vacancy's energy was 0.3 eV from the measured one on average and up to 1.1 eV off, and five vacancies other than O's in compounds with a gap were 0.2 to 1.1 eV too low; no alloy or metallic compound was checked, and of magnetic compounds only two oxides, whose O vacancies were 0.3 and 0.9 eV too high."}, "notes": ["It is in a supercell of 64 atoms that repeats every 11.1 Å.", "In the compound the chemical potential of Ba is at most its element's, and wherever it is lower, the vacancy costs less by as much.", "Only the neutral defect was calculated, though in a crystal with a gap a charged one may cost less.", "An element's sites are numbered in the order in which the structure lists them.", "The values leave out spin–orbit coupling.", "The remaining notes are on the crystal's structure and ground state.", "The gap in r²SCAN+rVV10 is typically 20 to 30% too narrow, by our tests."], "caution": "Some of these results are doubtful; see the notes after them.", "structure": {"cell": {"a": 5.571, "c": 14.535}, "sites": [["Ba", "2b", 0, 0, 0.25], ["Ba", "4f", "1/3", "2/3", 0.6094], ["Sb", "2a", 0, 0, 0], ["B", "2c", "1/3", "2/3", 0.25], ["O", "6h", 0.4774, 0.9548, 0.25]], "relaxed_in": "r²SCAN+rVV10", "starting_structure": "a calculated one, made by putting other elements into a structure from the Materials Project or the Crystallography Open Database and relaxing it with the learned potential PET-OMat"}, "values": {"formation_energy_with_its_atom_put_in_its_element_eV": 4.8, "the_same_with_no_atom_moved_eV": 5.89, "element_as": "bcc Ba (space group Im-3m)", "change_of_net_moment_muB": 2.0}, "ground_state": {"method": "r²SCAN+rVV10", "program": "dft", "energy_above_hull_meV_per_atom": 0, "magnetic_order": "none"}, "notes_on_the_results": {"notes": ["Of the sites that DFT relaxed, the cheapest is Ba2.", "Relaxing moves the nearest atoms: 3 O by 0.37 Å outwards.", "The crystal's gap in r²SCAN+rVV10 is 1.89 eV, and the vacancy leaves 2.0 holes in the valence band or near it. Electrons or holes crowd the band of so small a cell, and an estimate of that, 0.03 eV, has been taken off the energy.", "Many real oxides, nitrides and halides trap a hole on one or two anions beside a cation's vacancy, and a functional without exact exchange tends to spread it. So such a vacancy's empty levels may lie much deeper in the gap, and nothing here shows that it is a shallow acceptor.", "A learned potential (PET-OMat) gave DFT its first guesses, and found no other low minimum by pushing the atoms around this vacancy. From the undistorted crystal, DFT reached the same energy. Three further starting structures for DFT had a new bond between two of the vacancy's anions. Those gave no clearly lower form. Also relaxed: Ba1, 0.17 eV higher (its largest move is Ba's 0.28 Å)."]}, "run_times": {"this_property": ["The learned potential PET-OMat, relaxations of a supercell with a vacancy (63 atoms, 2 defect positions): 73 s on 16 vCPUs (AMD EPYC).", "r²SCAN+rVV10 relaxation in a fixed cell, 13 runs (2×2×2 k-mesh): from 22 s (64 atoms, 6 steps) to 2.2 min (63 atoms, spin-polarised, 6 steps) on 16 vCPUs, summing to 14 min.", "r²SCAN+rVV10 single point, 25 runs (63 atoms, spin-polarised): from 23 s to 3.5 min (both of those: 2×2×2 k-mesh) on 16 vCPUs, summing to 36 min.", "r²SCAN+rVV10 single point, 2 runs (16 atoms): 12 s (72 k-points) and 16 s (32 k-points) on 4 vCPUs (Intel Xeon).", "Together these used 14 vCPU-hours.", "Its runs, timed or not, include those on the perfect crystal, but not any shared ones behind its element's energy."]}}